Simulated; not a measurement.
{"formula": "LaScAs", "space_group": "I4/mmm", "property": "a calculation that gave no result", "of": {"calculation": "magnetocrystalline anisotropy", "settings": {"functional": "r2SCAN", "self-consistent": false}}, "method": {"name": "magnetocrystalline anisotropy, for the crystal as relaxed in r²SCAN+rVV10", "program": "dft"}, "notes": ["The remaining notes are on the crystal's structure and ground state.", "r²SCAN+rVV10 can give a metal moments that are too large, or that the real one lacks, and can choose the wrong order."], "caution": "The crystal's structure or ground state is in some doubt; see the notes after the results.", "structure": {"cell": {"a": 4.321, "c": 15.989}, "sites": [["La", "4e", 0, 0, 0.1765], ["Sc", "4c", 0, 0.5, 0], ["As", "4e", 0, 0, 0.3801]], "relaxed_in": "r²SCAN+rVV10", "starting_structure": "a calculated one from the Alexandria database"}, "ground_state": {"method": "r²SCAN+rVV10", "program": "dft", "energy_above_hull_meV_per_atom": 28, "magnetic_order": "antiferromagnetic", "kind_of_order_is_decided_in_this_method": false}, "notes_on_the_results": {"notes": ["The anisotropy is not settled, since the spins' response to spin–orbit coupling could not be solved.", "The remaining notes are on the crystal's structure and ground state.", "The magnetic order is undecided, since the lowest states are too close to rank with confidence."]}, "run_times": {"this_calculation": ["r²SCAN single point with force-theorem magnetic anisotropy, stopped by an error (12 atoms, 144 k-points, spin-polarised): 33 s on 16 vCPUs (AMD EPYC)."]}}